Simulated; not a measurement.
{"formula": "CaPuV2O8", "space_group": "I-4m2", "property": "effective masses", "method": {"name": "r²SCAN without spin–orbit coupling or phonons, as the bare bands' conductivity masses, averaged over each edge's carriers at 300 K", "program": "The DFT code and BoltzTraP2 26.3.1"}, "notes": ["A carrier's mass is the harmonic mean over directions.", "The distance to the next band is the least at one k-point, among the states within 0.1 eV of the edge.", "The masses are averaged over magnetic domains.", "A density-of-states mass is that of one band with both spins which would hold as many carriers.", "The moments are held in their order, which a real crystal may have lost at 300 K. Another order, even of nearly the same energy, can halve or double a heavy mass.", "In reality an actinide's 5f bands are much changed by spin–orbit coupling and by correlation, which are left out, so the figures for any edge that is made of them are only a rough guide.", "Coordinates of k are in the reciprocal axes of the conventional cell.", "The remaining notes are on the crystal's structure and ground state.", "A partly filled 5f shell has several states in r²SCAN, and a calculation can end in one that is up to 0.1 eV per atom above the lowest, with another gap and another ranking of the magnetic orders.", "r²SCAN puts the filled 5f levels of plutonium too high and the empty ones too low, so the real gap may be much wider than r²SCAN's, as it was by 1.5 to 2 eV in our tests of three dioxides.", "r²SCAN can choose the wrong magnetic order, or give one to a crystal that really has none."], "caution": "Some of these results are doubtful; see the notes after them.", "structure": {"cell": {"a": 7.189, "c": 6.31}, "sites": [["Ca", "2a", 0, 0, 0], ["Pu", "2c", 0, 0.5, 0.25], ["V", "2b", 0, 0, 0.5], ["V", "2d", 0, 0.5, 0.75], ["O", "8i", 0.1875, 0, 0.6666], ["O", "8i", 0.3216, 0, 0.0713]], "relaxed_in": "r²SCAN", "starting_structure": "a calculated one from the Alexandria database"}, "values": {"electron_mass_mₑ": 16, "electron_masses_by_direction_mₑ": {"in the ab plane": 14, "along c": 19}, "electron_density_of_states_mass_mₑ": 6.6, "effective_density_of_conduction_states_at_300_K_per_cm3": 4.3e+20, "conduction_bottom_at": "Γ", "distance_to_the_next_conduction_band_of_its_spin_eV": 0.03, "distance_to_the_conduction_bottom_of_the_other_spin_eV": 0.92, "hole_mass_mₑ": 12, "hole_masses_by_direction_mₑ": {"in the ab plane": 11, "along c": 17}, "hole_density_of_states_mass_mₑ": 11, "effective_density_of_valence_states_at_300_K_per_cm3": 8.8e+20, "valence_top_at": "zone-boundary point k = (0.5, 0.5, 0)", "distance_to_the_next_valence_band_of_its_spin_eV": 0.0, "distance_to_the_valence_top_of_the_other_spin_eV": 0.61}, "ground_state": {"method": "r²SCAN", "program": "dft", "energy_above_hull_meV_per_atom": 0, "magnetic_order": "ferromagnetic", "kind_of_order_is_decided_in_this_method": false}, "notes_on_the_results": {"notes": ["HSE06 puts the conduction bottom near k = (0.48, 0.37, 0.49), so the electrons' masses may differ from these.", "HSE06 puts the valence top at Γ, so the holes' masses may differ from these.", "The gap of these bands, 1.57 eV, is well under HSE06's, 3.27, so their edges may be other states than the real ones, or have other shapes.", "The remaining notes are on the crystal's structure and ground state.", "The ground state's moments on plutonium are the spins alone, without the orbital moments that spin–orbit coupling brings. The real moments on plutonium, and their order, may be quite different, or they may vanish.", "The magnetic order is undecided, since the lowest states are too close to rank with confidence.", "The gap depends on the order: in r²SCAN and on the same k-points, another state, with opposed spins and no net moment, has a gap that is 0.10 eV wider.", "A distortion to a lower symmetry strains the crystal by up to 0.2% and shifts atoms by up to 0.04 Å, which is averaged out in the structure that is given."], "on_the_method": {"known_error": "We have no test on magnets or on bands as narrow as its electrons' and holes', whose masses depend strongly on the functional, and whose real carriers often hop as small polarons."}}, "run_times": {"this_property": ["r²SCAN single point with band energies, 5 runs (12 atoms, 256 k-points, spin-polarised): from 39 s (bands at 1 k-point) to 1.8 min (bands at 320 k-points) on 16 vCPUs (Intel Xeon), summing to 5.7 min.", "BoltzTraP2, band interpolation and Boltzmann transport (12 atoms, 7 bands, 352 irreducible k-points): 5 s on 4 vCPUs (Intel Xeon).", "Together these used 92 vCPU-minutes."]}}